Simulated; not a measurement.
{"material": "amorphous Ti₆₉Al₂₅B₆", "family": "amorphous metals", "design": {"base": "Ti", "second": "B", "second_percent": 6, "third": "Al", "third_percent": 25, "fourth": null, "fourth_percent": 0}, "nominal_atomic_percent": {"Al": 25.0, "B": 6.0, "Ti": 69.0}, "method": "One cell of this glass, which learned potentials quenched from the melt and DFT then relaxed. One cell's values scatter about the glass's. So fast a quench leaves more disorder than a real glass has, and the composition may really crystallise or unmix. VASP then calculated the cells in r²SCAN at one k-point, without spin. A cell counts as relaxed if no force is over 0.15 eV/Å. A learned potential proposes how the ions follow a strain, and directions in which it slides are pinned. That can leave one cell's modulus a fifth too high. The moduli are Voigt's averages, an upper bound. Neighbours are counted within the mean of their solid-angle shells (but within 0.4 Å of the sum of their covalent radii for a pair of B or P with B, Si, P or Ge), and their means are over the atoms. The mean bond length is over all those pairs. The check against measurements used each kind of bond's median instead, and not this mean. The formation energy is from the elements' crystals and molecules, whose runs had their own cutoff and k-meshes, with no correction.", "check_against_measurements": {"summary": "Against measurements on amorphous metals, this method's mean error, and its root-mean-square error in a change, were: density 3% high and 9% (31 cases); Young's modulus 9% low and 17% (58 cases, and 2 with no value). Over amorphous materials of all sorts, they were 1% high and 2% for 50 bond lengths, and 1% high and 13% for 53 coordination numbers. No formation energy or thermal conductivity was compared. Magnetisations were compared almost only for alloys rich in Fe, Co and Ni. The spins start parallel, so a dilute alloy can keep a moment here and really be no ferromagnet, as Co₄₅Y₅₅ did, with 0.12 T.", "properties": {"density": {"bar": "missed, with an error in a change of 9%, against a bar of 5.5% and 80% for predicting no change", "least_change_taken_as_resolved": "10%"}, "Young's modulus": {"bar": "missed, with an error in a change of 17% (20% among films), against a bar of 11% and 81% for predicting no change", "least_change_taken_as_resolved": "22%"}}}, "atoms_in_the_cell": {"Al": 26, "B": 6, "Ti": 71}, "density_g_per_cm3": 4.117, "youngs_modulus_gpa": null, "mean_coordination": 11.883, "mean_bond_length_angstrom": 2.867, "formation_energy_ev_per_atom": -0.139, "bulk_modulus_gpa": null, "shear_modulus_gpa": null, "failures": [], "structure_from_the_learned_potential": {"cubic_cell_side_angstrom": 11.917, "positions_angstrom": {"Al": [[4.514, 0.644, 10.497], [2.15, 1.665, 5.452], [5.007, 5.202, 2.777], [4.985, 4.22, 0.259], [10.593, 7.634, 7.669], [7.471, 1.281, 10.448], [4.403, 1.801, 1.799], [11.858, 5.924, 9.715], [6.401, 10.051, 2.4], [10.615, 3.171, 8.185], [6.775, 3.166, 2.237], [3.588, 10.392, 9.109], [5.905, 8.045, 8.49], [7.24, 11.797, 5.748], [9.128, 4.286, 1.59], [2.022, 6.752, 2.894], [9.156, 6.999, 2.833], [5.126, 3.357, 6.994], [0.677, 4.524, 11.846], [4.712, 5.429, 5.542], [1.143, 10.082, 1.945], [1.648, 0.613, 10.119], [0.567, 11.539, 4.801], [0.88, 10.48, 8.863], [8.187, 11.768, 8.334], [8.815, 11.182, 2.254]], "B": [[8.911, 9.958, 9.237], [0.376, 8.095, 2.565], [10.006, 9.085, 5.819], [1.68, 5.535, 8.284], [4.416, 10.365, 11.304], [4.792, 11.474, 2.222]], "Ti": [[9.225, 1.572, 0.655], [0.421, 1.031, 7.476], [10.495, 0.823, 9.656], [2.905, 5.332, 10.453], [10.848, 9.469, 3.67], [1.244, 4.368, 4.267], [5.089, 10.167, 4.68], [1.777, 1.85, 2.687], [0.117, 1.831, 11.916], [7.799, 3.081, 8.366], [4.74, 0.914, 5.577], [1.171, 3.297, 9.339], [2.111, 9.641, 11.25], [3.062, 11.611, 3.552], [8.943, 6.947, 5.683], [1.948, 9.049, 4.355], [10.778, 8.793, 0.975], [7.651, 4.019, 11.127], [10.17, 4.642, 4.119], [2.682, 11.06, 6.583], [8.058, 9.323, 4.408], [2.854, 2.623, 11.49], [11.57, 5.967, 2.016], [5.927, 8.601, 0.02], [2.576, 4.318, 1.803], [2.102, 6.569, 5.979], [9.097, 2.023, 3.5], [2.831, 11.823, 0.67], [0.428, 9.171, 6.343], [11.48, 3.153, 2.276], [8.143, 7.97, 10.108], [8.121, 9.144, 7.263], [10.215, 3.637, 10.901], [3.822, 9.435, 1.64], [4.132, 3.116, 4.184], [4.03, 5.97, 8.135], [10.881, 8.781, 10.136], [6.205, 11.734, 0.485], [11.805, 5.207, 6.822], [10.487, 10.636, 7.647], [4.209, 7.631, 3.969], [6.201, 7.693, 5.754], [3.933, 7.971, 10.299], [3.989, 6.762, 0.859], [1.642, 7.819, 8.706], [7.245, 5.322, 4.243], [11.439, 2.349, 5.008], [1.095, 7.36, 0.159], [6.876, 5.657, 7.488], [11.279, 0.348, 2.382], [5.471, 10.502, 7.284], [2.389, 3.918, 6.866], [9.795, 11.437, 4.983], [6.454, 0.67, 3.321], [5.068, 3.312, 9.608], [9.188, 5.555, 8.942], [8.957, 10.884, 11.276], [9.403, 1.496, 6.568], [3.223, 1.576, 8.142], [7.043, 6.053, 0.943], [6.953, 2.697, 5.198], [8.972, 4.317, 6.356], [11.625, 7.078, 4.653], [11.771, 11.09, 11.656], [6.418, 7.558, 2.785], [5.869, 1.02, 8.128], [5.907, 5.917, 10.239], [9.866, 6.364, 11.694], [3.655, 8.549, 6.8], [8.221, 8.709, 0.992], [6.439, 10.403, 9.899]]}}, "structure_relaxed_by_dft": {"cubic_cell_side_angstrom": 11.888, "positions_angstrom": {"Al": [[4.519, 0.734, 10.547], [2.156, 1.689, 5.432], [5.044, 5.119, 2.738], [5.057, 4.148, 0.226], [10.519, 7.608, 7.619], [7.337, 1.236, 10.455], [4.433, 1.737, 1.772], [11.828, 5.868, 9.716], [6.365, 9.99, 2.397], [10.66, 3.205, 8.183], [6.844, 3.104, 2.257], [3.685, 10.61, 9.054], [5.902, 7.953, 8.437], [7.186, 11.72, 5.778], [9.168, 4.153, 1.48], [1.819, 6.739, 2.727], [8.995, 7.0, 2.908], [5.146, 3.239, 6.894], [0.806, 4.558, 0.005], [4.581, 5.343, 5.544], [1.081, 9.974, 1.822], [1.637, 0.65, 10.126], [0.438, 11.586, 4.885], [1.044, 10.475, 8.741], [8.179, 11.752, 8.355], [8.848, 11.114, 2.267]], "B": [[8.804, 9.907, 9.198], [0.221, 8.076, 2.504], [9.938, 9.042, 5.834], [1.732, 5.553, 8.231], [4.413, 10.344, 11.292], [4.737, 11.389, 2.33]], "Ti": [[9.267, 1.479, 0.583], [0.455, 1.096, 7.482], [10.387, 0.935, 9.69], [2.918, 5.332, 10.379], [10.787, 9.447, 3.636], [1.357, 4.415, 4.303], [4.828, 10.007, 4.523], [1.841, 1.972, 2.754], [0.126, 1.853, 0.066], [7.823, 2.974, 8.354], [4.716, 0.84, 5.485], [1.25, 3.315, 9.337], [2.164, 9.712, 11.17], [2.857, 11.614, 3.49], [8.79, 6.915, 5.716], [1.833, 9.081, 4.298], [10.702, 8.824, 0.88], [7.759, 4.025, 10.997], [10.026, 4.645, 4.01], [2.74, 11.086, 6.41], [7.948, 9.31, 4.415], [2.866, 2.648, 11.507], [11.288, 6.028, 1.853], [5.93, 8.514, 0.016], [2.682, 4.362, 1.849], [2.074, 6.606, 6.027], [9.165, 1.914, 3.468], [2.772, 11.802, 0.67], [0.375, 9.146, 6.327], [11.536, 3.218, 2.348], [8.132, 7.928, 10.028], [8.05, 9.225, 7.18], [10.359, 3.7, 10.907], [3.77, 9.365, 1.652], [4.234, 3.049, 4.15], [4.072, 5.954, 8.114], [10.825, 8.799, 10.059], [6.141, 11.62, 0.501], [11.783, 5.234, 6.816], [10.496, 10.634, 7.757], [3.967, 7.424, 3.891], [6.002, 7.66, 5.772], [3.914, 8.074, 10.247], [4.001, 6.704, 0.807], [1.513, 7.751, 8.738], [7.153, 5.252, 4.347], [11.439, 2.488, 5.082], [1.049, 7.396, 0.063], [6.863, 5.526, 7.452], [11.359, 0.354, 2.336], [5.389, 10.283, 7.095], [2.396, 3.898, 6.869], [9.67, 11.321, 5.111], [6.505, 0.617, 3.299], [5.056, 3.352, 9.502], [9.222, 5.532, 8.886], [8.887, 10.839, 11.194], [9.495, 1.414, 6.657], [3.208, 1.555, 8.141], [7.068, 5.925, 1.064], [7.059, 2.536, 5.192], [9.036, 4.275, 6.331], [11.532, 7.048, 4.6], [11.701, 11.09, 11.55], [6.244, 7.532, 2.881], [5.794, 0.87, 8.087], [5.944, 5.938, 10.238], [9.657, 6.346, 11.582], [3.43, 8.615, 6.98], [8.147, 8.66, 0.988], [6.408, 10.322, 9.845]]}}, "notes_on_the_results": {"why_null": "Values of youngs_modulus_gpa, bulk_modulus_gpa and shear_modulus_gpa that aren't known to be sound are left out."}, "run_times": ["melt and quench on the learned potential PET-MAD-S 1.6, 6 runs (97 to 103 atoms): 4,488 to 9,000 s each on 4 vCPUs (AMD EPYC).", "r²SCAN relaxation in VASP, 6 runs (97 to 103 atoms): 1,100 to 2,655 s each on 16 vCPUs (AMD EPYC, Intel Xeon).", "r²SCAN elastic constants in VASP, with no result, 2 runs: 366 to 1,461 s each on 16 vCPUs (AMD EPYC, Intel Xeon).", "r²SCAN elastic constants in VASP, 4 runs (97 to 103 atoms): 1,142 to 3,169 s each on 16 vCPUs (AMD EPYC, Intel Xeon)."]}